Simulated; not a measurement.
{"formula": "Ag6MnSe4", "space_group": "I-42m", "property": "Bader charges", "method": {"name": "r²SCAN, with Bader's analysis of the density", "program": "our DFT code", "known_error": "In our tests on over 100 crystals, our DFT code's and VASP's mean charges of an element differed by 0.01 e in the median, and by about 0.3 e at most, in perchlorates, where our DFT code's match a calculation with all the electrons."}, "notes": ["Sites are numbered by element in the order of the structure's list, and are given only where an element's atoms differ by 0.05 e or more.", "A Bader charge is not an oxidation state: in a salt it's usually smaller, and in an alloy it also counts how the atoms share the space.", "Our own script averages the atoms' charges, and gives any maximum of the density on a bond between two like atoms of a non-metal or metalloid to those atoms.", "Electrons between the atoms, as in an electride, count as an atom's unless the density has a maximum there.", "The remaining notes are on the crystal's structure and ground state.", "r²SCAN can give a metal moments that are too large, or that the real one lacks, and can choose the wrong order."], "caution": "The crystal's structure or ground state is in some doubt; see the notes after the results.", "structure": {"cell": {"a": 6.344, "c": 11.561}, "sites": [["Ag", "4c", 0, 0.5, 0], ["Ag", "8i", 0.1609, 0.1609, 0.358], ["Mn", "2a", 0, 0, 0], ["Se", "8i", 0.2323, 0.2323, 0.1329]], "relaxed_in": "r²SCAN", "starting_structure": "a calculated one from the Alexandria database"}, "values": {"mean_charges_e": {"Ag": 0.3, "Mn": 1.08, "Se": -0.71}, "charges_of_unlike_sites_e": {"Ag1": 0.22, "Ag2": 0.33}, "mean_basin_volumes_Å3": {"Ag": 19.3, "Mn": 13.3, "Se": 25.9}}, "ground_state": {"method": "r²SCAN", "program": "our DFT code", "energy_above_hull_meV_per_atom": 51, "magnetic_order": "antiferromagnetic"}, "notes_on_the_results": {"notes": ["The remaining notes are on the crystal's structure and ground state.", "The ground state's bands, in r²SCAN, touch or overlap only slightly, and that functional can close a real gap."]}, "run_times": {"this_property": ["Our DFT code, r²SCAN single point with Bader charges (22 atoms, 256 k-points, spin-polarised): 3.9 min on 16 vCPUs (Intel Xeon)."]}}